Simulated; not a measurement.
{"formula": "Sc11Rh4In9", "space_group": "Cmmm", "property": "Bader charges", "method": {"name": "r²SCAN, with Bader's analysis of the density", "program": "our DFT code", "known_error": "In our tests on over 100 crystals, our DFT code's and VASP's mean charges of an element differed by 0.01 e in the median, and by about 0.3 e at most, in perchlorates, where our DFT code's match a calculation with all the electrons."}, "notes": ["Sites are numbered by element in the order of the structure's list, and are given only where an element's atoms differ by 0.05 e or more.", "A Bader charge is not an oxidation state: in a salt it's usually smaller, and in an alloy it also counts how the atoms share the space.", "Our own script averages the atoms' charges, and gives any maximum of the density on a bond between two like atoms of a non-metal or metalloid to those atoms.", "Electrons between the atoms, as in an electride, count as an atom's unless the density has a maximum there."], "caution": "The crystal's structure or ground state is in some doubt; see the notes after the results.", "values": {"mean_charges_e": {"Sc": 1.45, "Rh": -1.74, "In": -1.0}, "charges_of_unlike_sites_e": {"Sc1": 1.36, "Sc2": 1.55, "Sc3": 1.31, "Sc4": 1.55, "Sc5": 1.44, "In1": -0.63, "In2": -1.04, "In3": -1.06}, "mean_basin_volumes_Å3": {"Sc": 12.3, "Rh": 24.7, "In": 29.0}}, "structure": {"cell": {"a": 14.037, "b": 21.009, "c": 3.361}, "sites": [["Sc", "2a", 0, 0, 0], ["Sc", "4g", 0.3118, 0, 0], ["Sc", "4i", 0, 0.1578, 0], ["Sc", "4i", 0, 0.3732, 0], ["Sc", "8p", 0.2461, 0.1697, 0], ["Rh", "8q", 0.1523, 0.3977, 0.5], ["In", "2c", 0.5, 0, 0.5], ["In", "8q", 0.1064, 0.2611, 0.5], ["In", "8q", 0.146, 0.0718, 0.5]], "relaxed_in": "r²SCAN", "starting_structure": "a calculated one from the Alexandria database"}, "ground_state": {"method": "r²SCAN", "program": "our DFT code", "energy_above_hull_meV_per_atom": 0, "magnetic_order": "ferromagnetic", "kind_of_order_is_decided_in_this_method": false}, "notes_on_the_results": {"notes": ["The remaining notes are on the crystal's structure and ground state.", "The magnetic order is undecided, since the lowest states are too close to rank with confidence. DFT often gives a metal weak moments that the real one lacks, so this one's may not be real."]}, "run_times": {"this_property": ["Our DFT code, r²SCAN single point with Bader charges (24 atoms, 192 k-points, spin-polarised): 1.7 min on 16 vCPUs (AMD EPYC)."]}}